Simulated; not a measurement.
{"material": "amorphous La₂Si₂O₇", "defect": "Ta in place of La", "method": "These results are calculated by density functional theory, in the hybrid HSE06 unless a key names another functional. The film is modelled by 6 periodic cells, with no surface, which were chosen from 8 for a low energy, a wide gap and few dangling bonds. First the learned potential PET-MAD-S 1.6 quenched them from the melt at about 70 K/ps, with springs to keep hot anions from pairing. r²SCAN then aged each by keeping whichever of over 100 local disturbances lowered it, and r²SCAN+rVV10 relaxed it to zero stress. Plain r²SCAN then relaxed its atoms once more. Each site is a random La atom of a cell. The film only relaxes about the defect, and isn't melted or annealed with it, so an impurity that was there during growth may be bonded otherwise. Our plane-wave PAW DFT code relaxed each charge at fixed volume and spin, first in r²SCAN (500 eV) from distorted starts and from the neighbouring charges' structures, and then in HSE06 (450 eV) from the best of those, at Γ. Spin–orbit coupling and zero-point motion are left out. Charged cells have Kumagai and Oba's correction, and vertical levels that of Gake et al., both in our own code, with the film's dielectric constants from perturbation theory in r²SCAN, at Γ in one to three of its cells.", "known_error": "In our tests, mostly on vacancies, H and main-group guests in oxides and nitrides, a site's thermodynamic level in HSE06 moved by 0.05 eV in VASP at the same structures (root mean square), by 0.2 in a cell four times as large, and by 0.2 with 60% more starts, which moved a mean of six sites by 0.1. Most hardly moved, and a few by 1 eV or more. Those starts moved HSE06's vertical levels by 0.4 eV, and formation energies in both HSE06 and r²SCAN by 0.2, apart from two sites in Si₃N₄. Where we compared them, HSE06's gaps of such cells lay from about 1.5 eV under measured ones (SiO₂ and AlN) to about 1 over (Nb₂O₅), so whether a level near an edge is in a real film's gap isn't settled.", "check_against_measurements": "In HSE06, eleven vertical levels in amorphous oxides were 0.9 eV from measured absorption, photoemission and detrapping energies (root mean square), which misses our bar of 0.6, though an absorption also has the attraction that these leave out. The error in a change was 1.2 eV, against 2.1 for predicting none. HSE06's thermodynamic levels in two silicate glasses failed against redox potentials in melts: under 80% of pairs were in order, and changes were worse than predicting none. A melt compensates each charge and these cells don't, and the errors follow the defect's charge, by about 1 eV for each unit.", "definitions": "A level is the Fermi level at which two relaxed charges are equal in energy, whatever barrier lies between them. A vertical level keeps the atoms of its first charge, and has no attraction between electron and hole. Each method's edges are its own highest filled and lowest empty levels of the same cell with nothing added. They can be tail states, and they and the film's own traps can lie on the miscoordinated atoms that a fast quench leaves. U is the level at which a charge gains an electron less that at which it loses one. It is given only at sites where every carrier is on or beside the defect, and the spin on the Ta changes in both steps with no bond between anions made or broken, so its mean needn't be the difference of the mean levels. A carrier counts as spread if under about half of it lies in a sphere of 15 atoms' volume. So small a cell can't hold a shallow, hydrogen-like state. A state with no unpaired electron is spin-restricted. Each method has its own state of each charge, which is the lowest that it found, except that one with a spread carrier has to be 0.7 eV lower to count, and one with a carrier trapped elsewhere 0.5 eV. Charges that weren't tried can be lower, as the film itself can trap further carriers. A bond is any contact within 0.45 Å of the covalent radii's sum that no third atom bridges at over 80°. Formation energies have the Fermi level at the method's own valence edge, and exchange atoms with bcc Ta and double hcp La. They leave out what the glass itself gained, where undoing the defect shows a gain. If the Ta held all the change, its formal valence would be the charge plus 3. An atom's spin or share is that in its Voronoi cell.", "charges_tried": ["+2", "+1", "0", "−1"], "site": "3 of 6", "place_angstrom": [0.97, 10.53, 6.26], "bonds_of_the_La_that_was_there_in_r2scan": "O at 2.27, O at 2.37, O at 2.44, O at 2.46, O at 2.53, O at 2.75 Å", "the_host_cells_atoms_by_number_of_bonds_in_r2scan": {"La": {"6": 5, "7": 5, "8": 8, "9": 2}, "O": {"2": 6, "3": 41, "4": 23}, "Si": {"4": 20}}, "structure_before_relaxing_made_from_the_r2scan_host": {"lattice_angstrom": [[11.81, 0.289, 0.08], [0.31, 12.136, 0.123], [0.08, 0.119, 11.095]], "positions_angstrom": {"La1": [2.9, 0.61, 9.01], "La2": [9.07, 11.28, 7.89], "La3": [2.31, 6.81, 6.13], "La4": [4.66, 9.2, 4.37], "La5": [11.25, 7.56, 8.66], "La6": [0.6, 5.82, 1.47], "La7": [6.81, 10.69, 10.8], "La8": [9.57, 10.45, 2.65], "La9": [7.9, 5.48, 3.85], "La10": [8.56, 6.99, 11.6], "La11": [9.14, 1.71, 4.58], "La12": [5.06, 5.18, 8.79], "La13": [9.19, 1.2, 11.03], "La14": [0.87, 11.96, 1.95], "La15": [0.75, 3.51, 7.18], "La16": [2.43, 9.13, 9.3], "La17": [5.68, 0.38, 2.59], "La18": [8.43, 3.97, 7.58], "La19": [3.41, 3.12, 1.04], "O20": [3.61, 7.03, 4.22], "O21": [7.1, 0.71, 9.63], "O22": [8.94, 7.86, 9.38], "O23": [3.94, 8.6, 0.26], "O24": [1.64, 11.87, 4.22], "O25": [6.65, 7.6, 4.76], "O26": [5.0, 1.09, 6.69], "O27": [6.82, 0.6, 4.6], "O28": [8.92, 9.14, 4.76], "O29": [3.34, 6.92, 8.65], "O30": [2.51, 10.79, 0.04], "O31": [4.67, 9.29, 6.69], "O32": [6.91, 8.97, 8.21], "O33": [2.03, 9.01, 4.79], "O34": [6.86, 9.89, 3.4], "O35": [3.17, 5.23, 2.19], "O36": [11.98, 10.16, 3.12], "O37": [2.94, 4.69, 10.07], "O38": [4.77, 1.83, 10.42], "O39": [10.56, 5.8, 10.9], "O40": [9.24, 3.58, 9.91], "O41": [4.37, 11.6, 4.32], "O42": [10.91, 11.25, 0.69], "O43": [5.34, 5.19, 3.84], "O44": [10.7, 5.78, 3.21], "O45": [1.29, 7.5, 2.7], "O46": [10.44, 9.49, 6.88], "O47": [10.03, 0.85, 8.82], "O48": [5.5, 2.84, 2.14], "O49": [9.65, 4.89, 5.37], "O50": [5.05, 7.22, 2.17], "O51": [1.03, 3.55, 1.19], "O52": [6.73, 11.1, 6.85], "O53": [10.39, 2.67, 6.82], "O54": [5.1, 10.7, 8.98], "O55": [7.32, 4.92, 1.54], "O56": [7.09, 2.51, 0.25], "O57": [8.72, 7.52, 6.82], "O58": [2.34, 10.97, 8.01], "O59": [1.3, 5.56, 8.09], "O60": [6.45, 3.23, 8.85], "O61": [10.83, 12.27, 6.54], "O62": [1.3, 6.91, 10.31], "O63": [0.58, 4.98, 5.29], "O64": [9.18, 10.7, 10.1], "O65": [11.88, 3.7, 9.9], "O66": [11.14, 1.9, 0.81], "O67": [4.91, 10.83, 1.3], "O68": [2.7, 1.45, 5.34], "O69": [0.65, 1.19, 7.76], "O70": [4.4, 5.44, 6.44], "O71": [7.17, 6.17, 8.38], "O72": [11.66, 9.65, 9.78], "O73": [9.96, 8.83, 0.77], "O74": [7.87, 11.76, 1.43], "O75": [10.86, 7.32, 5.41], "O76": [6.65, 8.42, 11.42], "O77": [1.23, 8.38, 7.42], "O78": [2.95, 1.18, 2.58], "O79": [3.14, 2.72, 7.54], "O80": [4.57, 3.16, 5.2], "O81": [2.78, 9.71, 2.43], "O82": [7.78, 1.22, 6.79], "O83": [5.24, 6.3, 10.8], "O84": [10.06, 0.36, 3.17], "O85": [8.05, 2.83, 2.81], "O86": [6.83, 4.41, 5.77], "O87": [8.32, 7.65, 2.77], "O88": [1.84, 1.67, 10.84], "O89": [10.46, 5.19, 8.32], "Si90": [5.71, 10.0, 7.66], "Si91": [2.77, 0.45, 4.03], "Si92": [7.58, 8.55, 3.9], "Si93": [3.86, 2.16, 6.22], "Si94": [6.98, 3.34, 1.68], "Si95": [10.54, 10.11, 10.84], "Si96": [2.23, 5.96, 9.38], "Si97": [3.55, 10.04, 1.01], "Si98": [6.31, 2.08, 9.98], "Si99": [10.89, 1.29, 7.54], "Si100": [7.85, 7.6, 8.21], "Si101": [5.18, 7.51, 0.56], "Si102": [0.5, 2.51, 0.08], "Si103": [10.47, 4.58, 9.84], "Si104": [1.49, 8.96, 3.25], "Si105": [4.2, 6.11, 3.05], "Si106": [10.94, 5.74, 4.8], "Si107": [9.76, 8.39, 5.94], "Si108": [5.27, 4.61, 5.38], "Si109": [6.45, 0.54, 6.17], "Ta110": [0.97, 10.53, 6.26]}}, "gap_in_hse06_ev": 5.94, "gap_in_r2scan_ev": 4.68, "levels": [{"charges": "+2/+1", "above_valence_edge_in_hse06_ev": 4.58, "below_conduction_edge_in_hse06_ev": 1.35, "above_valence_edge_in_r2scan_ev": 3.81}, {"charges": "+1/0", "above_valence_edge_in_hse06_ev": 5.08, "below_conduction_edge_in_hse06_ev": 0.86, "above_valence_edge_in_r2scan_ev": 4.21}, {"charges": "0/−1", "above_valence_edge_in_hse06_ev": 4.59, "below_conduction_edge_in_hse06_ev": 1.35, "above_valence_edge_in_r2scan_ev": 3.8}, {"charges": "+1/−1", "above_valence_edge_in_hse06_ev": 4.83, "below_conduction_edge_in_hse06_ev": 1.1, "above_valence_edge_in_r2scan_ev": 4.0}], "vertical_levels": [{"from_charge": "+2", "to_charge": "+1", "above_valence_edge_in_hse06_ev": 5.73, "below_conduction_edge_in_hse06_ev": 0.21}, {"from_charge": "+1", "to_charge": "+2", "above_valence_edge_in_hse06_ev": 2.77, "below_conduction_edge_in_hse06_ev": 3.17}, {"from_charge": "0", "to_charge": "+1", "above_valence_edge_in_hse06_ev": 3.59, "below_conduction_edge_in_hse06_ev": 2.35}, {"from_charge": "−1", "to_charge": "0", "above_valence_edge_in_hse06_ev": 3.0, "below_conduction_edge_in_hse06_ev": 2.94}], "u_by_charge_in_hse06_ev": {"+1": 0.5, "0": -0.5}, "states_in_hse06": [{"charge": "+2", "unpaired_electrons": 0, "lowest_of_the_charges_tried_at_fermi_levels": "below 4.58 eV", "formation_energy_in_r2scan_ev": -2.75, "correction_included_in_hse06_ev": 0.29, "bonds_of_the_added_Ta": "O at 1.84, O at 1.97, O at 2.01, O at 2.04, O at 2.06, O at 2.10 Å", "other_minima": [{"uncorrected_energy_over_this_in_hse06_ev": 0.32, "unpaired_electrons": 0}], "unpaired_electrons_tried_in_either_method": [0], "starts": {"HSE06": 3, "r²SCAN": 9}, "largest_force_ev_per_angstrom": 0.018, "relaxed_positions_of_atoms_that_moved_over_0.15_angstrom": {"La1": [3.02, 0.7, 9.13], "La2": [9.36, 11.15, 7.79], "La3": [2.21, 6.74, 6.05], "La4": [4.81, 9.15, 4.41], "La5": [11.18, 7.37, 8.79], "La6": [0.43, 5.85, 1.54], "La7": [6.77, 10.83, 10.73], "La10": [8.32, 6.93, 11.55], "La11": [9.26, 1.8, 4.49], "La12": [5.23, 5.5, 8.67], "La15": [0.9, 3.43, 7.31], "La16": [2.27, 9.16, 9.34], "La18": [8.48, 3.75, 7.53], "La19": [3.42, 3.28, 0.97], "O21": [7.11, 0.87, 9.59], "O24": [1.72, 11.4, 4.9], "O25": [6.79, 7.54, 4.81], "O26": [5.27, 1.21, 6.6], "O27": [7.02, 0.49, 4.58], "O28": [9.12, 8.92, 4.47], "O29": [3.33, 7.09, 8.68], "O31": [4.82, 9.39, 6.65], "O32": [6.81, 9.08, 8.45], "O33": [1.77, 8.93, 4.88], "O37": [3.14, 4.84, 10.07], "O44": [10.67, 5.74, 3.37], "O46": [10.89, 9.74, 6.13], "O47": [10.13, 0.73, 8.82], "O49": [9.62, 4.58, 5.4], "O52": [6.9, 11.15, 6.96], "O53": [10.72, 2.4, 6.82], "O54": [5.0, 10.9, 8.9], "O55": [7.18, 4.88, 1.62], "O57": [8.91, 8.5, 7.04], "O58": [2.14, 10.79, 7.65], "O60": [6.46, 3.44, 8.91], "O61": [11.52, 11.94, 6.87], "O63": [0.54, 4.88, 5.42], "O68": [2.79, 1.25, 5.53], "O69": [0.87, 1.22, 8.22], "O71": [7.28, 6.4, 7.9], "O72": [11.49, 9.61, 9.66], "O75": [10.66, 7.06, 5.74], "O76": [6.67, 8.69, 11.61], "O77": [1.12, 8.45, 7.33], "O78": [2.37, 0.86, 2.88], "O79": [3.27, 2.61, 7.61], "O80": [4.36, 3.21, 5.17], "O82": [8.05, 1.2, 6.73], "O83": [5.63, 6.56, 10.71], "O86": [6.7, 4.33, 5.82], "O87": [8.22, 7.41, 2.67], "O88": [1.94, 1.77, 10.93], "Si91": [2.69, 0.18, 4.3], "Si92": [7.66, 8.41, 3.81], "Si99": [11.23, 1.14, 7.72], "Si100": [7.88, 7.84, 8.18], "Si101": [5.24, 7.67, 0.58], "Si106": [10.87, 5.56, 4.96], "Si107": [9.94, 8.5, 5.79], "Si109": [6.67, 0.54, 6.16], "Ta110": [1.03, 10.21, 6.3]}}, {"charge": "+1", "unpaired_electrons": 1, "carriers": "on or beside the defect", "lowest_of_the_charges_tried_at_fermi_levels": "above 4.58 eV and below 4.83 eV", "formation_energy_in_r2scan_ev": 1.06, "correction_included_in_hse06_ev": 0.04, "bonds_of_the_added_Ta": "O at 1.87, O at 2.04, O at 2.05, O at 2.06, O at 2.12 Å", "atoms_with_most_spin": [{"atom": "Ta110", "spin": 0.72}], "other_minima": [{"uncorrected_energy_over_this_in_hse06_ev": 0.12, "unpaired_electrons": 1}], "unpaired_electrons_tried_in_either_method": [1], "starts": {"HSE06": 3, "r²SCAN": 13}, "largest_force_ev_per_angstrom": 0.033, "relaxed_positions_of_atoms_that_moved_over_0.15_angstrom": {"La1": [3.04, 0.64, 9.13], "La2": [9.41, 11.17, 7.81], "La11": [9.29, 1.88, 4.57], "La14": [0.82, 12.04, 2.12], "La15": [0.92, 3.45, 7.27], "La17": [5.84, 0.32, 2.63], "O24": [1.71, 11.65, 4.6], "O26": [5.27, 1.11, 6.63], "O27": [7.05, 0.5, 4.59], "O28": [8.99, 8.97, 4.7], "O31": [4.82, 9.47, 6.56], "O34": [6.99, 9.86, 3.32], "O44": [10.77, 5.65, 3.24], "O46": [10.29, 9.17, 6.98], "O47": [10.24, 0.74, 8.76], "O49": [9.67, 4.56, 5.29], "O52": [6.99, 11.11, 6.94], "O53": [10.8, 2.37, 6.71], "O57": [8.52, 7.31, 6.71], "O58": [2.34, 10.94, 7.82], "O61": [11.64, 11.88, 6.79], "O63": [0.6, 4.83, 5.34], "O68": [2.84, 1.34, 5.48], "O69": [0.94, 1.25, 8.12], "O75": [10.77, 7.05, 5.5], "O77": [1.29, 8.61, 7.25], "O78": [2.57, 1.12, 2.75], "O79": [3.37, 2.66, 7.61], "O82": [8.05, 1.23, 6.74], "O84": [10.19, 0.42, 3.23], "O87": [8.31, 7.5, 2.72], "Si91": [2.77, 0.35, 4.18], "Si93": [4.03, 2.1, 6.26], "Si99": [11.32, 1.11, 7.61], "Si106": [10.95, 5.51, 4.83], "Si107": [9.66, 8.15, 5.93], "Si109": [6.71, 0.51, 6.17], "Ta110": [1.43, 10.39, 6.28]}}, {"charge": "0", "unpaired_electrons": 0, "carriers": "on or beside the defect", "formation_energy_in_r2scan_ev": 5.27, "bonds_of_the_added_Ta": "O at 1.91, O at 2.00, O at 2.08, O at 2.12, O at 2.16 Å", "other_minima": [{"uncorrected_energy_over_this_in_hse06_ev": -0.02, "unpaired_electrons": 2, "carriers": "some trapped elsewhere in the film"}, {"uncorrected_energy_over_this_in_hse06_ev": 0.17, "unpaired_electrons": 0}, {"uncorrected_energy_over_this_in_hse06_ev": 0.32, "unpaired_electrons": 2}], "unpaired_electrons_tried_in_either_method": [0, 2], "starts": {"HSE06": 5, "r²SCAN": 13}, "largest_force_ev_per_angstrom": 0.017, "relaxed_positions_of_atoms_that_moved_over_0.15_angstrom": {"La1": [3.08, 0.68, 9.2], "La2": [10.06, 11.15, 7.68], "La3": [1.71, 6.96, 5.67], "La5": [11.09, 7.5, 8.94], "La7": [7.0, 10.57, 10.71], "La8": [9.66, 10.58, 2.74], "La9": [7.56, 5.47, 4.06], "La10": [8.45, 6.91, 11.7], "La11": [9.52, 1.94, 4.6], "La12": [4.97, 5.1, 8.69], "La13": [9.26, 1.18, 10.84], "La14": [0.86, 12.12, 1.99], "La15": [1.44, 3.67, 7.24], "La17": [6.01, 0.22, 2.68], "La19": [3.39, 3.05, 1.34], "O20": [3.55, 7.17, 4.28], "O21": [6.99, 0.78, 9.87], "O24": [1.68, 11.75, 4.44], "O26": [5.52, 0.88, 6.35], "O27": [7.48, 0.23, 4.58], "O28": [8.92, 8.99, 4.86], "O29": [3.36, 7.09, 8.61], "O30": [2.65, 10.82, -0.04], "O31": [5.08, 9.8, 6.48], "O33": [1.91, 9.26, 4.74], "O35": [2.97, 5.29, 2.32], "O36": [12.06, 10.22, 2.78], "O37": [2.7, 4.61, 9.33], "O38": [4.75, 2.12, 10.61], "O41": [4.42, 11.64, 4.03], "O43": [5.08, 5.18, 3.92], "O44": [10.76, 5.52, 3.16], "O45": [1.15, 7.5, 3.05], "O46": [10.3, 8.9, 7.13], "O47": [10.5, 0.88, 8.8], "O48": [5.52, 2.66, 2.28], "O49": [9.5, 4.55, 5.24], "O50": [4.91, 7.16, 2.12], "O51": [1.08, 3.69, 1.13], "O52": [7.39, 11.11, 7.1], "O53": [10.88, 2.81, 6.93], "O54": [5.36, 10.87, 8.93], "O55": [7.17, 4.91, 1.76], "O56": [7.2, 2.55, 0.42], "O57": [8.42, 7.2, 6.8], "O58": [2.21, 11.12, 7.9], "O59": [1.11, 5.97, 7.86], "O60": [6.54, 3.29, 9.01], "O61": [11.83, 12.46, 6.63], "O63": [0.47, 4.77, 5.27], "O64": [9.29, 10.85, 9.91], "O67": [5.03, 10.77, 1.22], "O68": [2.95, 1.22, 5.52], "O69": [1.14, 1.57, 8.14], "O70": [3.63, 5.1, 6.31], "O71": [7.08, 6.08, 8.64], "O73": [9.79, 8.96, 0.73], "O74": [8.05, 11.67, 1.42], "O75": [10.63, 6.99, 5.38], "O76": [6.54, 8.2, 11.32], "O77": [1.42, 8.8, 7.13], "O78": [2.57, 1.3, 2.77], "O79": [3.77, 2.44, 7.62], "O80": [4.69, 2.99, 5.12], "O82": [8.23, 1.39, 6.68], "O83": [4.89, 6.11, 10.83], "O84": [10.3, 0.47, 3.18], "O85": [8.01, 2.87, 3.06], "O86": [6.35, 4.72, 6.13], "O87": [8.3, 7.5, 2.85], "O88": [1.92, 1.76, 10.96], "O89": [10.27, 5.3, 8.42], "Si90": [6.06, 10.18, 7.64], "Si93": [4.26, 1.88, 6.2], "Si94": [6.97, 3.29, 1.88], "Si96": [2.18, 6.12, 9.12], "Si98": [6.32, 2.2, 10.19], "Si99": [11.47, 1.5, 7.66], "Si100": [7.74, 7.49, 8.29], "Si101": [5.03, 7.36, 0.49], "Si105": [4.04, 6.18, 3.1], "Si106": [10.82, 5.43, 4.76], "Si107": [9.58, 8.04, 6.02], "Si108": [4.88, 4.56, 5.45], "Si109": [7.05, 0.41, 6.14], "Ta110": [1.41, 10.59, 6.25]}}, {"charge": "−1", "unpaired_electrons": 1, "carriers": "on or beside the defect", "lowest_of_the_charges_tried_at_fermi_levels": "above 4.83 eV", "formation_energy_in_r2scan_ev": 9.07, "correction_included_in_hse06_ev": 0.17, "bonds_of_the_added_Ta": "O at 1.85, O at 2.05, O at 2.06, O at 2.12, Si at 2.75 Å", "atoms_with_most_spin": [{"atom": "Ta110", "spin": 0.73}], "other_minima": [{"uncorrected_energy_over_this_in_hse06_ev": 0.96, "unpaired_electrons": 3, "carriers": "some trapped elsewhere in the film"}], "unpaired_electrons_tried_in_either_method": [1, 3], "starts": {"HSE06": 2, "r²SCAN": 26}, "largest_force_ev_per_angstrom": 0.012, "relaxed_positions_of_atoms_that_moved_over_0.15_angstrom": {"La1": [3.18, 0.65, 9.13], "La2": [9.45, 11.2, 7.44], "La3": [2.15, 6.83, 6.07], "La5": [11.11, 7.47, 8.69], "La7": [7.0, 10.65, 10.8], "La8": [9.65, 10.74, 2.97], "La9": [7.92, 5.3, 3.84], "La10": [8.39, 6.93, 11.52], "La11": [9.43, 1.7, 4.62], "La12": [4.91, 5.14, 8.79], "La13": [9.33, 1.04, 10.75], "La15": [0.88, 3.35, 7.24], "La16": [2.18, 9.11, 9.44], "La17": [5.83, 0.34, 2.63], "O22": [8.86, 7.73, 9.27], "O24": [1.75, 11.66, 4.74], "O26": [5.13, 1.18, 6.81], "O27": [6.74, 0.74, 4.65], "O28": [9.04, 8.74, 4.61], "O29": [3.19, 7.0, 8.67], "O31": [4.83, 9.59, 6.57], "O33": [1.88, 9.07, 4.84], "O34": [7.04, 9.84, 3.34], "O36": [12.02, 10.3, 3.04], "O38": [4.82, 1.97, 10.54], "O39": [10.42, 5.7, 10.85], "O40": [9.32, 3.36, 9.77], "O44": [10.69, 5.61, 3.3], "O46": [10.24, 9.04, 7.0], "O47": [10.44, 0.55, 8.52], "O49": [9.72, 4.47, 5.39], "O52": [6.95, 11.26, 6.96], "O53": [11.15, 2.01, 6.45], "O54": [5.26, 10.78, 8.99], "O56": [7.24, 2.47, 0.34], "O57": [8.48, 7.19, 6.69], "O58": [2.46, 10.9, 7.9], "O60": [6.47, 3.33, 9.0], "O61": [9.64, 11.64, 5.24], "O63": [0.65, 4.77, 5.29], "O64": [9.22, 10.74, 9.95], "O66": [11.27, 1.82, 0.47], "O68": [2.82, 1.45, 5.48], "O69": [1.1, 1.22, 8.21], "O70": [4.25, 5.53, 6.42], "O71": [6.99, 6.13, 8.46], "O72": [11.58, 9.45, 9.93], "O73": [9.64, 8.84, 0.76], "O75": [10.82, 6.95, 5.6], "O76": [6.51, 8.38, 11.32], "O77": [1.23, 8.65, 7.31], "O78": [2.53, 1.16, 2.78], "O79": [3.32, 2.84, 7.61], "O82": [7.88, 1.52, 6.8], "O83": [5.05, 6.26, 10.82], "O84": [10.34, 0.69, 2.84], "O85": [8.0, 2.96, 2.97], "O86": [6.74, 4.6, 5.84], "O87": [8.15, 7.36, 2.68], "O88": [2.06, 1.84, 10.85], "Si90": [5.87, 10.14, 7.64], "Si91": [2.74, 0.41, 4.21], "Si92": [7.61, 8.41, 3.78], "Si93": [3.99, 2.21, 6.29], "Si98": [6.37, 2.15, 10.11], "Si99": [11.68, 0.77, 7.46], "Si100": [7.74, 7.51, 8.13], "Si102": [0.61, 2.55, -0.05], "Si106": [10.96, 5.44, 4.88], "Si107": [9.65, 8.03, 5.93], "Si109": [6.6, 0.69, 6.24], "Ta110": [1.48, 10.46, 6.39]}}]}